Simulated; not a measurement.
{"formula": "Rb2Pm2PaS6", "space_group": "C2/m", "property": "band gap", "method": {"name": "HSE06, without phonons or spin–orbit coupling", "program": "our DFT code", "known_error": "We have no test on such magnets, and in our tests on four magnetic dioxides of actinides HSE06 missed the measured gap by 0.3 eV on average."}, "notes": ["Real 4f levels can lie within the gap, and absorb light below it.", "Spin–orbit coupling, which is left out, splits a partly filled f shell, and may change this gap markedly.", "Coordinates of k are in the reciprocal axes of the conventional cell.", "The remaining notes are on the crystal's structure and ground state.", "Few compounds of Pa have been made, so a missing competing phase is likelier than usual.", "Pm is calculated as trivalent, with its 4f electrons held in the core, so their moment and levels are left out. Its PAW file is pslibrary's, regenerated with an added f projector that was set by agreement with VASP.", "A partly filled 5f shell has several states in r²SCAN, and a calculation can end in one that is up to 0.1 eV per atom above the lowest, with another gap and another ranking of the magnetic orders.", "r²SCAN puts the filled 5f levels of protactinium too high and the empty ones too low, so the real gap may be much wider than r²SCAN's.", "The ground state's values with spin–orbit coupling are our DFT code's without it, plus the changes that VASP finds in r²SCAN, since our DFT code can't add it with our PAW files that hold 4f electrons in the core.", "r²SCAN+rVV10 can choose the wrong magnetic order, or give one to a crystal that really has none."], "caution": "The crystal's structure or ground state is in some doubt; see the notes after the results.", "values": {"band_gap_eV": 1.88, "gap_type": "direct", "valence_top_at": "zone-boundary point k = (0, 1, 0)", "conduction_bottom_at": "zone-boundary point k = (0, 1, 0)", "least_direct_gap_eV": 1.88, "band_gap_with_spin_orbit_eV": null}, "structure": {"cell": {"a": 7.129, "b": 12.304, "c": 8.102, "beta": 107.3}, "sites": [["Rb", "4g", 0, 0.1695, 0], ["Pm", "4h", 0, 0.3341, 0.5], ["Pa", "2c", 0, 0, 0.5], ["S", "4i", 0.257, 0, 0.3076], ["S", "8j", 0.2262, 0.163, 0.6923]], "relaxed_in": "r²SCAN+rVV10", "starting_structure": "a calculated one from the Alexandria database"}, "ground_state": {"method": "r²SCAN+rVV10", "program": "our DFT code", "energy_above_hull_meV_per_atom": 17, "band_gap_eV": 0.58, "band_gap_with_spin_orbit_eV": 0.51, "magnetic_order_without_4f_moments": "ferromagnetic", "kind_of_order_is_decided_in_this_method": false}, "notes_on_the_results": {"notes": ["Both edges belong to the majority spin.", "The valence bands are as high at Γ, to within 0.01 eV.", "HSE06 with spin–orbit coupling isn't set up here for magnets. The change that the coupling makes in VASP's r²SCAN would leave a gap of 1.81 eV, but what it does to this partly filled shell there needn't hold in HSE06.", "The remaining notes are on the crystal's structure and ground state.", "The ground state's moments on protactinium are the spins alone, without the orbital moments that spin–orbit coupling brings. The real moments on protactinium, and their order, may be quite different, or they may vanish.", "The magnetic order is undecided, since the lowest states are too close to rank with confidence.", "The ground state's band edges weren't searched for again with spin–orbit coupling, so its gap with that may be too wide."]}, "run_times": {"this_property": ["Our DFT code, HSE06 single point with band energies, 2 runs (11 atoms, 3×3×3 k-mesh, bands at 5 k-points, spin-polarised): 4.2 to 7.3 min each on 16 vCPUs (Intel Xeon).", "Our DFT code, PBEsol+U single point, 2 runs (11 atoms, 8 k-points, spin-polarised): 12 to 39 s each on 4 vCPUs (Intel Xeon).", "Our DFT code, PBEsol+U search for the lowest filling of the orbitals (11 atoms, 8 k-points, spin-polarised, light settings): 14 s on 4 vCPUs (Intel Xeon).", "Together these used 3.1 vCPU-hours."]}}